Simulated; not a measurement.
{"title": "Solution and diffusion of F in amorphous Hf₄₁Si₁₁N₄₈", "host": "amorphous Hf₄₁Si₁₁N₄₈", "guest": "F", "method": "Plane-wave PAW DFT in VASP 6.6.1, as means over periodic cells of 100 to 120 atoms that learned potentials quenched. The learned potential PET-MAD-S 1.6 mapped the guest's sites and hops. r²SCAN chose among them, and relaxed the lowest site and the highest saddle. PBEsol and RPBE are single points on those structures, scaled to their own volumes of the host, and may themselves prefer others. The searches, relaxations and vibrations used 400 eV, the k-point (¼, ¼, ¼), Gaussian smearing of 0.15 eV and, for most elements, cheaper PAW files. The final single points used 500 eV, a shifted 2×2×2 mesh and smearing of 0.1 eV, extrapolated to none, with the files N_GW_new, F_GW_new, Si, Hf_sv_GW. Atoms were moved without spin. r²SCAN's final run was repeated from starting moments for the glass alone, and for another structure if that or a rough test of its own gained over 0.01 eV. The lower counts, and the other methods have no spin. r²SCAN favours moments, so a few μB in a cell needn't mean that the real glass is magnetic. The potential's own forces on the glass alone were subtracted from it, and we added weak springs against the glass's rearrangements, which it puts too low. Sites and tops were ranked by DFT's single points, less the potential's estimate of their further relaxation, and it also chose the steps of DFT's relaxations. The highest saddle was converged on DFT's forces, has a negative curvature along its mode, and was relaxed to both sides. The energies of the other sites and tops are r²SCAN's single points at structures that the potential relaxed, and so are too high, and can lie over the converged saddle. The chain's neighbours and jumps are all the potential's, and its sample of places is spread evenly over the potential's ranking.", "lab_check": "This sort of case hasn't been checked against measurements. For H in metallic glasses, the same calculation mostly gave barriers that were too high, by 30 to 80%, and too low a D.", "known_errors": "Six cells with H, O or F were repeated in r²SCAN in four ways: on a 3×3×3 mesh, at 600 eV with more exact PAW files, relaxed on the final settings, and in a second program (our DFT code). The activation energy of diffusion moved by at most 0.08 eV or 6%, and the solution energy by at most 0.03 eV or 14% for H, and 0.11 eV or 3% for O and F. The search can err by more. A harder map, from another seed, changed neither energy in three cells with H. In six with O or F it left the solution energy alone, and changed the activation energy by −7 to +3%, or once by −13% through a fall of the glass's own. In three with Cl it moved the solution energy by −0.9 to +0.2 eV (up to 70%), and the activation energy by −8 to +39%. Relaxing four more sites in DFT gave a lower total energy in 2 of 12 cells with O or F, by 8 and 24% of the activation energy, perhaps through falls of the glass's own. No other guest had these tests. They came before a further search, with the guest in each host atom's place, which a cell names if it had it. Between the cells of one glass, the activation energy of diffusion has a standard deviation of about 15%. The solution energy's is 0.06 eV for H in alloys and 0.2 eV in nitrides and carbides (of a typical 0.4 eV), 0.2 to 0.3 eV for N, O and F (about 10%), 0.3 to 0.4 eV for B, C and Cl (35 to 50%), and 0.2, 0.45 and 0.7 eV for He, S and Ar (about 20%). Br's is 0.7 eV, as large as its typical value. A smaller difference between two hosts may be chance.", "the_host": {"cells": "3 periodic cells with no surface, chosen from four or five for a low energy and no strong Bragg peak, though so small a cell can be partly ordered or demixed. Learned potentials quenched them from the melt (NEP89, under 1 GPa, at about 600 K/ps; PET-MAD-S 1.6 at about 300 K/ps), with springs to keep hot anions from pairing. The learned PET-MAD-S 1.6 annealed each briefly and kept whichever of 430 or more local disturbances, swaps of unlike atoms among them, lowered it, and r²SCAN relaxed it to about zero stress, in our DFT code, which also gave its density and modulus. Such a glass can still settle further, and a deposited film can be more porous, less pure or crystalline.", "atoms_in_a_cell": {"Hf": 46, "N": 54, "Si": 12}, "density_g_cm3": 9.89, "rough_bulk_modulus_GPa": 170.0, "N_within_2.2_Å_of_a_Si_by_cell": [1.2, 0.8, 1.2], "caveat": "So fast a quench may leave Si with fewer N than a real film has."}, "definitions": "The guest is one added, neutral atom in a cell of fixed size. No atom is taken out, so a slow reaction with the film could end lower. Its solution energy is that of the lowest site found, over the glass and one atom's share of F₂ gas, in the same method. The activation energy of permeation is that of the highest saddle on the lowest chain of hops found that repeats without end, in whichever direction is easiest, from the same zero, and can be negative. That of diffusion is the difference of the two. Both are for a dilute guest that has found the lowest site, with no pores, surfaces or other guests, and none of the three includes vibrations. A chain restores the glass once in each period, so any easier way that leaves it changed, as by trading places with its atoms, is missed. Sites at which the potential shows that the glass has had a fall of its own aren't used. Where DFT still finds that the glass's moves at the site or the saddle lower it without the guest, that energy counts from the lower glass. The guest's own damage can hide such a fall, and none is taken out of the total energies of the chain and the other places. Vibrations are the guest's own, harmonic, with the host held, and at the saddle the two highest count. All three can be real there, since the unstable mode also moves the host. A zero-point term is to be added to its energy. D can be off by several orders of magnitude, and by most when cold. It's the chain's mean squared jump times the quantum harmonic rate from the lowest site over the highest saddle, with no tunnelling, no other sites filled and no other saddles. Its mean over the cells is geometric. A partial volume comes from the rise in pressure and the host's rough bulk modulus, and so does the estimated change at a relaxed volume, which isn't included in any value. Neighbours are at most 15% farther than the nearest atom, or 28% once each distance is divided by the sum of the two covalent radii. atoms_near gives the x, y and z from the guest, in Å, of the atoms within 3.4 Å. Charges are Bader's.", "means_over_the_cells": {"solution_energy_eV": {"r²SCAN": -5.42, "PBEsol": -4.9, "RPBE": -4.64}, "activation_energy_of_permeation_eV": {"r²SCAN": -2.63, "PBEsol": -2.4, "RPBE": -2.08}, "activation_energy_of_diffusion_eV": {"r²SCAN": 2.79, "PBEsol": 2.5, "RPBE": 2.56}, "zero-point_terms_eV": {"r²SCAN": {"solution_energy": 0.02, "activation_energy_of_permeation": 0.02, "activation_energy_of_diffusion": 0.0}}, "log10_of_D_in_m²_per_s": {"25 °C": {"r²SCAN": -53.9, "PBEsol": -49.1, "RPBE": -50.1, "spread": 4.9}, "100 °C": {"r²SCAN": -44.5, "PBEsol": -40.6, "RPBE": -41.4, "spread": 3.9}, "400 °C": {"r²SCAN": -27.7, "PBEsol": -25.5, "RPBE": -26.0, "spread": 2.1}}, "log10_of_the_ideal_gas's_pressure_in_bar_that_half_fills_the_lowest_site": {"25 °C": {"r²SCAN": -174.4, "PBEsol": -156.8, "RPBE": -148.0, "spread": 26.4}, "100 °C": {"r²SCAN": -137.7, "PBEsol": -123.7, "RPBE": -116.6, "spread": 21.1}, "400 °C": {"r²SCAN": -72.8, "PBEsol": -65.0, "RPBE": -61.1, "spread": 11.7}}}, "methods_agree_on_the_sign_of": {"solution_energy": true, "activation_energy_of_permeation": true}, "methods'_spread_as_a_%_of_the_activation_energy_of_diffusion": 10, "by_cell": {"cell 1": {"search": "On the potential, 220 starts, 100 shakes of the lower sites and 170 rough paths gave sites at 71 places over 1 Å apart, and 18 saddles. In its further search for the lowest site, 1292 starts had the guest in a host atom's place, and that atom in a hole beside it.", "solution_energy_eV": {"r²SCAN": -4.97, "PBEsol": -4.39, "RPBE": -4.26}, "activation_energy_of_permeation_eV": {"r²SCAN": -2.68, "PBEsol": -2.37, "RPBE": -2.01}, "activation_energy_of_diffusion_eV": {"r²SCAN": 2.3, "PBEsol": 2.02, "RPBE": 2.25}, "r²SCAN": {"lowest_site": {"neighbours_Å": "Hf 2.08, Hf 2.17", "charge_e": -0.81, "cell's_moment_μB": {"with_the_guest": 0.0, "glass_alone": 0.0}, "wavenumbers_per_cm": "145, 308, 428", "partial_volume_Å³": 10.8, "estimated_change_at_a_relaxed_volume_eV": -0.01, "host's_largest_move_Å": "N 0.75", "without_the_guest": "the glass relaxes back", "atoms_near": "Hf 1.75 -0.73 0.85; Hf -0.78 0.13 -2.02; N -0.03 -1.94 -1.70; N -1.31 0.96 2.09; N -2.05 1.58 -0.83; N 0.91 1.43 -2.14; N 1.86 0.82 2.14; N 0.62 -2.10 2.00; Hf -1.21 -1.14 2.46; Hf -1.72 2.78 0.87"}, "highest_saddle": {"neighbours_Å": "Hf 2.04, Hf 2.20, Hf 2.27, N 2.31", "charge_e": -0.82, "cell's_moment_μB": {"with_the_guest": 0.0, "glass_alone": 0.0}, "wavenumbers_per_cm": "169, 361, 561", "partial_volume_Å³": 8.1, "estimated_change_at_a_relaxed_volume_eV": 0.0, "host's_largest_move_Å": "Si 0.41", "without_the_guest": "the glass relaxes back", "atoms_near": "Hf -0.39 -1.03 -1.72; Hf 1.56 1.53 -0.28; Hf 0.36 0.02 2.24; N 2.09 -0.32 0.93; N 0.21 1.90 1.49; Si -2.16 -0.57 0.94; N -2.33 -0.04 -0.70; N 1.36 0.41 -2.12; N 0.08 -2.16 2.30; N 0.09 2.99 -1.32"}, "total_energies_over_the_lowest_site's_on_the_searches'_settings_eV": {"an_even_sample_of_the_places": [["3 Hf, 1 N", 0.69], ["4 Hf, 1 N", 1.52], ["3 Hf", 1.33], ["3 Hf, 2 N", 1.89], ["2 Hf, 2 N", 1.39], ["4 Hf, 3 N", 1.75], ["4 Hf, 1 N", 1.78], ["5 Hf, 1 N", 1.99], ["3 Hf", 3.09], ["3 Hf, 2 N", 3.47]], "one_period_of_the_chain": [{"from": "4 Hf, 3 N", "site_eV": 1.75, "jump_Å": 2.6, "through": "3 Hf", "converged_saddle_eV": 2.2}, {"from": "3 Hf", "site_eV": 1.66, "jump_Å": 3.8, "through": "2 Hf", "top_eV": 2.13}, {"from": "2 Hf", "site_eV": 0.14, "jump_Å": 3.2, "through": "2 Hf, 1 Si", "top_eV": 2.28}, {"from": "1 Hf, 1 Si", "site_eV": 1.51, "jump_Å": 2.2, "through": "2 Hf", "top_eV": 2.26}, {"from": "2 Hf, 1 Si", "site_eV": 1.37, "jump_Å": 1.6, "through": "4 Hf, 1 Si", "top_eV": 2.3}, {"from": "2 Hf, 1 Si", "site_eV": 2.24, "jump_Å": 2.1, "through": "1 Hf, 1 Si", "top_eV": 2.2}, {"from": "3 Hf", "site_eV": 1.29, "jump_Å": 2.4, "through": "4 Hf, 2 N", "top_eV": 2.25}, {"from": "3 Hf, 1 N", "site_eV": 1.95, "jump_Å": 1.2, "saddle": "none on the potential"}, {"from": "2 Hf, 1 N", "site_eV": 1.85, "jump_Å": 0.6, "through": "2 Hf, 1 N", "top_eV": 1.87}, {"from": "4 Hf, 1 N", "site_eV": 1.85, "jump_Å": 1.3, "through": "4 Hf, 3 N", "top_eV": 1.91}]}}}, "cell 2": {"search": "On the potential, 220 starts, 100 shakes of the lower sites and 281 rough paths gave sites at 68 places over 1 Å apart, and 50 saddles. No saddles were found to join 1 of the paths that were refined, which count by their highest points. In its further search for the lowest site, 1255 starts had the guest in a host atom's place, and that atom in a hole beside it.", "solution_energy_eV": {"r²SCAN": -6.05, "PBEsol": -5.42, "RPBE": -5.16}, "activation_energy_of_permeation_eV": {"r²SCAN": -2.41, "PBEsol": -2.27, "RPBE": -1.98}, "activation_energy_of_diffusion_eV": {"r²SCAN": 3.64, "PBEsol": 3.15, "RPBE": 3.18}, "r²SCAN": {"lowest_site": {"neighbours_Å": "Hf 2.10, Hf 2.15", "charge_e": -0.81, "cell's_moment_μB": {"with_the_guest": 0.0, "glass_alone": 0.0}, "wavenumbers_per_cm": "148, 242, 477", "partial_volume_Å³": 0.5, "estimated_change_at_a_relaxed_volume_eV": 0.0, "host's_largest_move_Å": "Hf 0.46", "without_the_guest": "the glass relaxes back", "atoms_near": "Hf -1.66 -1.05 -0.74; Hf 1.58 1.32 -0.62; N -1.68 -1.63 1.28; N -0.84 -0.23 -2.63; Hf 0.73 0.94 2.50; N 0.69 2.54 0.88; N 2.67 0.32 0.96; N 2.34 -0.28 -1.96; N 1.08 -1.08 2.88; Hf 0.31 -2.77 1.81; N -1.33 1.49 2.70; N 2.20 -2.46 0.79"}, "highest_saddle": {"neighbours_Å": "Si 1.79, Hf 2.09", "charge_e": -0.91, "cell's_moment_μB": {"with_the_guest": 0.0, "glass_alone": 0.0}, "wavenumbers_per_cm": "80, 219, 430", "partial_volume_Å³": 10.4, "estimated_change_at_a_relaxed_volume_eV": -0.02, "host's_largest_move_Å": "N 0.47", "without_the_guest": "the glass relaxes back", "atoms_near": "Si -0.69 0.04 -1.65; Hf -0.08 -1.19 1.72; N 0.13 0.87 2.51; N 2.60 -0.80 0.06; N -0.30 -2.75 0.38; Hf -1.16 2.57 -0.80; Hf 2.18 -0.24 -1.97; Si -1.08 2.06 1.93; Si 0.59 1.83 -2.67"}, "total_energies_over_the_lowest_site's_on_the_searches'_settings_eV": {"an_even_sample_of_the_places": [["2 Hf", 1.1], ["2 Hf", 1.7], ["3 Hf, 2 N", 1.97], ["3 Hf, 1 N", 2.29], ["3 Hf, 1 N", 2.69], ["3 Hf, 1 N", 2.92], ["3 Hf, 1 N, 1 Si", 3.28], ["3 Hf, 2 N", 3.25], ["4 Hf, 2 N", 3.19], ["3 Hf, 1 N", 3.33]], "one_period_of_the_chain": [{"from": "2 Hf", "site_eV": 1.7, "jump_Å": 3.6, "through": "1 Hf, 1 Si", "converged_saddle_eV": 3.56}, {"from": "3 Hf", "site_eV": 2.48, "jump_Å": 1.8, "through": "2 Hf, 1 N", "top_eV": 3.09}, {"from": "3 Hf, 1 N", "site_eV": 2.92, "jump_Å": 2.3, "through": "2 Hf", "top_eV": 3.28}, {"from": "3 Hf", "site_eV": 2.15, "jump_Å": 0.6, "through": "3 Hf", "top_eV": 2.07}, {"from": "3 Hf, 1 N", "site_eV": 1.77, "jump_Å": 0.0, "through": "3 Hf, 1 N", "top_eV": 1.71}, {"from": "3 Hf, 1 N", "site_eV": 1.63, "jump_Å": 1.0, "through": "3 Hf, 1 N", "top_eV": 2.03}, {"from": "3 Hf, 1 N", "site_eV": 1.93, "jump_Å": 3.9, "through": "3 Hf, 1 N, 1 Si", "top_eV": 3.31}, {"from": "4 Hf, 1 N", "site_eV": 1.31, "jump_Å": 0.0, "through": "4 Hf, 1 N", "top_eV": 1.75}, {"from": "4 Hf, 1 N", "site_eV": 1.83, "jump_Å": 3.2, "through": "1 Hf", "top_eV": 2.77}, {"from": "3 Hf, 1 N", "site_eV": 2.29, "jump_Å": 3.3, "through": "4 Hf, 3 N", "rough_path's_top_eV": 2.44}, {"from": "2 Hf", "site_eV": 1.27, "jump_Å": 3.9, "through": "5 Hf, 3 N", "top_eV": 3.34}, {"from": "4 Hf, 3 N", "site_eV": 2.86, "jump_Å": 1.9, "through": "3 Hf", "top_eV": 3.33}, {"from": "3 Hf", "site_eV": 2.7, "jump_Å": 0.9, "through": "3 Hf", "top_eV": 2.95}, {"from": "2 Hf", "site_eV": 2.84, "jump_Å": 2.9, "through": "2 Hf", "top_eV": 3.11}, {"from": "3 Hf, 2 N", "site_eV": 1.39, "jump_Å": 2.8, "through": "3 Hf, 1 N, 1 Si", "top_eV": 3.64}, {"from": "3 Hf, 1 Si", "site_eV": 3.57, "jump_Å": 1.4, "through": "3 Hf, 1 Si", "top_eV": 3.62}, {"from": "2 Hf, 1 Si", "site_eV": 3.56, "jump_Å": 1.9, "through": "1 Hf", "top_eV": 3.77}, {"from": "3 Hf", "site_eV": 2.34, "jump_Å": 1.6, "through": "2 Hf, 1 N, 1 Si", "top_eV": 3.39}, {"from": "3 Hf, 1 N, 1 Si", "site_eV": 3.28, "jump_Å": 1.3, "through": "3 Hf, 1 N, 1 Si", "top_eV": 3.36}, {"from": "1 Hf, 1 Si", "site_eV": 2.65, "jump_Å": 3.0, "through": "3 Hf, 1 Si", "top_eV": 3.22}]}}}, "cell 3": {"search": "On the potential, 220 starts, 100 shakes of the lower sites and 298 rough paths gave sites at 75 places over 1 Å apart, and 23 saddles. No saddles were found to join 2 of the paths that were refined, which count by their highest points. Of its 105 minima, 4 weren't used, as the glass there had made a move that, on the potential, also lowers it without the guest. In its further search for the lowest site, 1257 starts had the guest in a host atom's place, and that atom in a hole beside it.", "solution_energy_eV": {"r²SCAN": -5.23, "PBEsol": -4.88, "RPBE": -4.49}, "activation_energy_of_permeation_eV": {"r²SCAN": -2.8, "PBEsol": -2.55, "RPBE": -2.24}, "activation_energy_of_diffusion_eV": {"r²SCAN": 2.43, "PBEsol": 2.33, "RPBE": 2.24}, "r²SCAN": {"lowest_site": {"neighbours_Å": "Hf 2.07, Hf 2.18", "charge_e": -0.82, "cell's_moment_μB": {"with_the_guest": 0.0, "glass_alone": 0.0}, "wavenumbers_per_cm": "160, 214, 451", "partial_volume_Å³": 5.2, "estimated_change_at_a_relaxed_volume_eV": 0.01, "host's_largest_move_Å": "N 2.49", "without_the_guest": "the glass relaxes to another state, at -0.06 eV on the searches' settings", "atoms_near": "Hf 0.77 -0.26 -1.90; Hf -1.05 -0.90 1.69; N 1.91 1.57 -1.25; N -1.48 -0.56 -2.29; N -0.94 1.08 2.51; Hf 1.68 2.35 0.73; Si 2.13 -0.79 2.00; N -2.78 -1.01 0.65; N 0.37 -2.45 -1.87; N -0.60 -2.87 1.09; Si 0.66 2.57 -2.03"}, "highest_saddle": {"neighbours_Å": "Hf 2.12, Hf 2.12, Hf 2.20, N 2.40", "charge_e": -0.8, "cell's_moment_μB": {"with_the_guest": 0.0, "glass_alone": 0.0}, "wavenumbers_per_cm": "242, 472, 495", "partial_volume_Å³": 10.0, "estimated_change_at_a_relaxed_volume_eV": 0.0, "host's_largest_move_Å": "N 0.97", "without_the_guest": "the glass relaxes back", "atoms_near": "Hf -0.18 -1.23 1.71; Hf -0.67 -1.13 -1.67; Hf -0.06 1.86 -1.17; N 0.64 0.63 2.22; N -2.03 0.70 -1.19; N 1.75 1.75 -0.07; N 1.15 -1.97 -0.96; N -1.62 -1.93 0.27; N 0.58 0.33 -2.55; Hf 2.38 -0.14 -1.56; N -0.94 3.01 0.38; Hf 0.66 2.62 1.78; Hf 2.86 0.54 1.62; Hf -3.30 -0.68 0.11"}, "total_energies_over_the_lowest_site's_on_the_searches'_settings_eV": {"an_even_sample_of_the_places": [["2 Hf", 0.77], ["2 Hf", 1.25], ["3 Hf", 1.27], ["3 Hf, 2 N", 1.84], ["3 Hf", 1.39], ["3 Hf, 1 Si", 2.45], ["3 Hf, 2 N, 1 Si", 2.39], ["4 Hf, 1 N", 2.43], ["3 Hf, 1 N", 2.07], ["2 Hf, 1 Si", 4.42]], "one_period_of_the_chain": [{"from": "3 Hf", "site_eV": 1.27, "jump_Å": 2.4, "through": "3 Hf, 1 N", "converged_saddle_eV": 2.41}, {"from": "3 Hf, 2 N", "site_eV": 2.16, "jump_Å": 2.0, "through": "3 Hf, 2 N", "converged_saddle_eV": 2.29}, {"from": "3 Hf, 1 N", "site_eV": 1.66, "jump_Å": 3.0, "through": "3 Hf", "top_eV": 2.43}, {"from": "2 Hf", "site_eV": 1.6, "jump_Å": 2.2, "through": "1 Hf", "top_eV": 1.97}, {"from": "3 Hf", "site_eV": 0.68, "jump_Å": 3.8, "through": "3 Hf, 3 N, 1 Si", "top_eV": 2.36}, {"from": "3 Hf, 1 Si", "site_eV": 1.33, "jump_Å": 2.2, "through": "3 Hf, 3 N, 1 Si", "top_eV": 2.43}, {"from": "2 Hf, 3 N, 1 Si", "site_eV": 2.38, "jump_Å": 0.9, "through": "2 Hf, 3 N, 1 Si", "top_eV": 2.55}, {"from": "2 Hf", "site_eV": 1.86, "jump_Å": 1.4, "through": "3 Hf", "top_eV": 2.23}, {"from": "3 Hf", "site_eV": 2.3, "jump_Å": 1.2, "saddle": "none on the potential"}, {"from": "2 Hf", "site_eV": 1.25, "jump_Å": 3.3, "through": "2 Hf, 1 N", "top_eV": 2.34}, {"from": "2 Hf", "site_eV": 1.33, "jump_Å": 1.4, "through": "2 Hf", "top_eV": 1.82}, {"from": "2 Hf", "site_eV": 1.7, "jump_Å": 0.4, "saddle": "none on the potential"}, {"from": "3 Hf", "site_eV": 1.64, "jump_Å": 1.9, "through": "2 Hf, 1 Si", "rough_path's_top_eV": 2.35}, {"from": "2 Hf", "site_eV": 2.36, "jump_Å": 3.3, "through": "4 Hf, 1 N, 1 Si", "top_eV": 2.38}, {"from": "3 Hf", "site_eV": 0.37, "jump_Å": 0.4, "saddle": "none on the potential"}, {"from": "4 Hf, 2 N", "site_eV": 0.37, "jump_Å": 2.7, "saddle": "none on the potential"}, {"from": "2 Hf", "site_eV": 2.28, "jump_Å": 1.3, "saddle": "none on the potential"}, {"from": "2 Hf", "site_eV": 1.91, "jump_Å": 0.9, "saddle": "none on the potential"}, {"from": "3 Hf", "site_eV": 1.5, "jump_Å": 2.0, "through": "2 Hf", "top_eV": 2.36}]}}}}, "doubts": ["Some of these results are doubtful; see the notes after them."], "notes_on_the_results": {"doubts": ["In cell 3, at the lowest site one of the host's N atoms has moved 2.5 Å, to another place. The search can miss lower sites of that sort, and the way to this one wasn't calculated.", "In cell 3, the motion across the highest saddle is chiefly that of the host's atoms, so the guest's own vibrations give a poor prefactor."]}, "run_times": ["r²SCAN relaxation of the glass alone, in VASP, 3 runs (112 atoms): 340 to 559 s each on 16 vCPUs (AMD EPYC).", "a map of the guest's sites and hops on the learned potential PET-MAD-S 1.6, 3 runs (113 atoms): 1,426 to 3,156 s each on 32 vCPUs (AMD EPYC).", "r²SCAN single points, relaxations and vibrations at the guest's sites, in VASP, 3 runs (113 atoms): 1,783 to 2,492 s each on 32 vCPUs (AMD EPYC, Intel Xeon).", "final r²SCAN single point without spin, in VASP, 10 runs (112 to 113 atoms): 1,163 to 1,974 s each on 32 vCPUs (AMD EPYC, Intel Xeon).", "final r²SCAN single point with spin, in VASP, 3 runs (112 atoms): 2,326 to 3,991 s each on 32 vCPUs (AMD EPYC, Intel Xeon).", "r²SCAN single points with and without spin, in VASP, 7 runs (112 to 113 atoms): 409 to 628 s each on 16 vCPUs (AMD EPYC, Intel Xeon).", "final PBEsol single point without spin, in VASP, 10 runs (112 to 113 atoms): 435 to 697 s each on 32 vCPUs (AMD EPYC, Intel Xeon).", "final RPBE single point without spin, in VASP, 10 runs (112 to 113 atoms): 541 to 811 s each on 32 vCPUs (AMD EPYC, Intel Xeon).", "r²SCAN relaxation of the glass with its guest taken out, in VASP, 11 runs (112 atoms): 547 to 1,795 s each on 16 vCPUs (AMD EPYC, Intel Xeon).", "r²SCAN single points, saddles and vibrations along the guest's chains of hops, in VASP, 3 runs (113 atoms): 4,079 to 13,645 s each on 32 vCPUs (Intel Xeon).", "the guest in the host's atoms' places, on the learned potential PET-MAD-S 1.6, 3 runs (113 atoms): 2,517 to 2,747 s each on 32 vCPUs (AMD EPYC).", "r²SCAN single points of the guest's gas or crystal, in VASP (2 atoms): 250 s on 16 vCPUs (Intel Xeon).", "PBEsol single points of the guest's gas or crystal, in VASP (2 atoms): 228 s on 16 vCPUs (AMD EPYC).", "RPBE single points of the guest's gas or crystal, in VASP (2 atoms): 241 s on 16 vCPUs (AMD EPYC)."]}